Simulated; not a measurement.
{"formula": "Zn2PN3", "space_group": "Cmc2_1", "property": "pair of antisites", "of": {"defect": "N and P on each other's sites", "charge": 0}, "method": {"name": "r²SCAN supercell, relaxed in a fixed cell", "program": "dft", "known_error": "It wasn't checked against measurement; in seven tests a larger cell changed it by up to 0.34 eV, and may change it by more where the two atoms aren't neighbours or leave their sites."}, "notes": ["Two nearby atoms of unlike elements, from among N and P, were exchanged in a supercell of 96 atoms that repeats every 10.8 Å, and all atoms were relaxed in the fixed cell.", "Only the neutral defect was calculated, though in a crystal with a gap a charged one may cost less.", "An element's sites are numbered in the order in which the structure lists them.", "The remaining notes are on the crystal's structure and ground state.", "The gap in r²SCAN is typically 20 to 30% too narrow, by our tests."], "structure": {"cell": {"a": 9.329, "b": 5.448, "c": 4.931}, "sites": [["Zn", "8b", 0.1649, 0.1593, 0], ["P", "4a", 0, 0.3401, 0.4871], ["N", "4a", 0, 0.3811, 0.8335], ["N", "8b", 0.1445, 0.1958, 0.4043]], "relaxed_in": "r²SCAN", "starting_structure": "a calculated one from the Materials Project"}, "values": {"energy_to_exchange_two_nearby_atoms_eV": 7.73}, "ground_state": {"method": "r²SCAN", "program": "dft", "energy_above_hull_meV_per_atom": 0, "magnetic_order": "none"}, "notes_on_the_results": {"notes": ["The cheapest pair is N1–P (1.70 Å), whose exchange takes 7.73 eV.", "The mean distance to the atoms that were nearest to each site goes from 1.71 to 1.95 Å with P on N1's site and from 1.66 to 1.71 Å with N on P's site.", "The crystal's gap in r²SCAN is 3.12 eV, and the swap leaves 2.0 empty states in it, about 1.7 eV above the valence band. Its filled levels lie up to about 0.3 eV above the valence band.", "A learned potential (PET-OMat) gave DFT its first guesses, and found no other low minimum by pushing the atoms around this pair, leaving aside any in which it goes back. Also relaxed: N2–P (1.61 Å), 0.09 eV higher; N1–P (1.72 Å), 0.91 eV higher. The relaxation kept any symmetry that the pair has, which may be all that stops its atoms from going back."]}, "run_times": {"this_property": ["The learned potential PET-OMat, relaxations of a supercell with an antisite pair (96 atoms, 3 defect positions): 67 s on 16 vCPUs (AMD EPYC).", "r²SCAN relaxation in a fixed cell, 4 runs (96 atoms, 9 k-points): from 4.5 min to 11 min (both of those: 7 steps) on 16 vCPUs, summing to 26 min.", "r²SCAN single point, 8 runs (96 atoms): from 59 s (16 k-points) to 3.7 min (9 k-points, spin-polarised) on 16 vCPUs, summing to 19 min.", "r²SCAN single point, 2 runs (12 atoms): 5 s (72 k-points) and 6 s (128 k-points) on 4 vCPUs (AMD EPYC).", "Together these used 12 vCPU-hours.", "Its runs, timed or not, include those on the perfect crystal."]}}